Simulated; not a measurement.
{"formula": "Ag8TiS6", "space_group": "Pmn2_1", "property": "spin–orbit splittings at the band edges", "method": {"name": "r²SCAN with spin–orbit coupling", "program": "dft", "known_error": "In our tests on 11 semiconductors with no atom heavier than tellurium, r²SCAN's split-off energies were typically 5% under the measured ones (in Carrier and Wei, arXiv:cond-mat/0403409), while its gaps are usually too narrow, and its spin splittings have had only one test against measurement (Sakano et al., arXiv:1205.3005)."}, "notes": ["The bands, and so the gap, were made self-consistent with spin–orbit coupling, with no atom moved.", "Coordinates of k are in the reciprocal axes of the conventional cell.", "The remaining notes are on the crystal's structure and ground state.", "r²SCAN puts Cu's and Ag's filled d levels too high, so such a compound's gap is typically 0.6 to 1.1 eV too narrow, and can close."], "structure": {"cell": {"a": 7.684, "b": 7.487, "c": 10.59}, "sites": [["Ag", "2a", 0, 0.1223, 0], ["Ag", "2a", 0, 0.1959, 0.4395], ["Ag", "4b", 0.1992, 0.0252, 0.2349], ["Ag", "4b", 0.2051, 0.609, 0.8327], ["Ag", "4b", 0.2215, 0.6528, 0.1163], ["Ti", "2a", 0, 0.7597, 0.4851], ["S", "2a", 0, 0.3025, 0.216], ["S", "2a", 0, 0.5227, 0.6218], ["S", "2a", 0, 0.7816, 0.9773], ["S", "2a", 0, 0.9973, 0.6211], ["S", "4b", 0.2461, 0.7438, 0.366]], "relaxed_in": "r²SCAN", "starting_structure": "a calculated one from the Alexandria database"}, "values": {"r²SCAN_gap_without_the_coupling_eV": 1.15, "r²SCAN_gap_with_the_coupling_eV": 1.11, "valence_top_at": "near k = (0, 0.08, 0)", "conduction_bottom_at": "Γ", "valence_spin_splitting_meV": 51, "conduction_spin_splitting_meV": 0, "conduction_spin_splitting_coefficient_α_eV_Å": "under 0.05"}, "ground_state": {"method": "r²SCAN", "program": "dft", "energy_above_hull_meV_per_atom": 0, "magnetic_order": "none"}, "notes_on_the_results": {"notes": ["Without the coupling, neither edge is a threefold level that lies clear of the other bands, so no split-off energy is given.", "Spins at the valence edge: the band's two branches lie 51 meV apart. The edge lies 0.070 Å⁻¹ from Γ, where time reversal makes them meet, and 27 meV higher than the band there. The mean of the two branches is higher at the edge too, and without the coupling the edge already lies 0.07 Å⁻¹ from Γ. So it has been moved by something besides the splitting, and no linear coefficient describes it. Close to Γ the band's branches part by 2αk, with α of 0.46 eV Å along [0 1 0], 0.11 along [1 0 0], and next to nothing at right angles to both, which doesn't count as the edge's.", "Spins at the conduction edge: the band's two branches lie within 1 meV of each other. Near Γ they have no splitting that is linear in k, or one with a coefficient under 0.05 eV Å. The fit gives about 0.013, which is too small to be resolved here."]}, "run_times": {"this_property": ["r²SCAN+SOC single point with band energies (30 atoms, 3×3×3 k-mesh, with a search for the band edges over many further k-points): 5.8 min on 16 vCPUs (Intel Xeon)."]}}